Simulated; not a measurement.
{"formula": "ZnO", "space_group": "P6_3mc", "property": "pair of antisites", "of": {"defect": "O and Zn on each other's sites", "charge": 0}, "method": {"name": "r²SCAN supercell, relaxed in a fixed cell", "program": "dft", "known_error": "It wasn't checked against measurement; in seven tests a larger cell changed it by up to 0.34 eV, and may change it by more where the two atoms aren't neighbours or leave their sites."}, "notes": ["DFT relaxed at least one pair, and any others may have been relaxed only by a learned potential (PET-OMat).", "Only the neutral defect was calculated, though in a crystal with a gap a charged one may cost less.", "The remaining notes are on the crystal's structure and ground state.", "The gap of an oxide of Zn, Cd, In or tetravalent Sn in r²SCAN is often half the real one."], "caution": "Some of these results are doubtful; see the notes after them.", "structure": {"cell": {"a": 3.236, "c": 5.21}, "sites": [["Zn", "2b", "1/3", "2/3", 0], ["O", "2b", "1/3", "2/3", 0.3798]], "relaxed_in": "r²SCAN", "starting_structure": "a measured one from the Crystallography Open Database"}, "values": {"energy_to_exchange_two_nearby_atoms_eV": null}, "ground_state": {"method": "r²SCAN", "program": "dft", "energy_above_hull_meV_per_atom": 0, "magnetic_order": "none"}, "notes_on_the_results": {"notes": ["Its energy isn't settled. No pair that was calculated stays exchanged: on relaxing, an atom goes back to its own site."]}, "run_times": {"this_property": ["The learned potential PET-OMat, relaxations of a supercell with an antisite pair, 2 runs (64 atoms, 1 defect position): 23 to 70 s each on 16 vCPUs.", "r²SCAN relaxation in a fixed cell, 2 runs (64 atoms, 2×2×2 k-mesh): 5.2 min (14 steps) and 12 min (35 steps) on 16 vCPUs (Intel Xeon).", "r²SCAN single point, 4 runs (64 atoms, 2×2×2 k-mesh, spin-polarised): 77 s to 1.7 min each on 16 vCPUs, summing to 6.0 min.", "r²SCAN single point, 2 runs (4 atoms): 6 s (128 k-points) and 11 s (432 k-points) on 4 vCPUs (Intel Xeon).", "Together these used 6.7 vCPU-hours.", "Its runs, timed or not, include those on the perfect crystal."]}}